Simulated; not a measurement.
{"formula": "VPd15Sn4", "space_group": "P4/mmm", "property": "magnetic ground state among collinear orders", "method": {"name": "r²SCAN", "program": "dft", "known_error": "On metals of V to Ni other than oxides and halides in our tests, it told rightly whether a magnet has a net moment or is an antiferromagnet in 82 of 96, made strong magnets' net moments 14% too large on average, and gave moments to 13 of 22 that have no magnetic order. Its competing phases and elements may have used any of our builds. Put on one zero, their energies agreed within 0.13 meV per atom in nine of ten, but about one magnetic run in fifty ended in another state."}, "notes": ["The moments are spins alone, and a site's is that within a sphere whose radius is about 0.4 of its atom's shortest bond.", "The values with spin–orbit coupling rest on a further run, with no atom moved and the spins started along c. All the others leave it out.", "Plain r²SCAN's moments in the antiferromagnetic metals that we tested were about right where the measured ones are large, but 1 to 2 μB too high where those are about 2 μB or less. Plain r²SCAN also gives moments, small or large, to many metals that have no magnetic order."], "caution": "Some of these results are doubtful; see the notes after them.", "values": {"magnetic_order": "antiferromagnetic", "kind_of_order_is_decided_in_this_method": true, "net_moment_μB_per_formula_unit": 0.0, "site_moments_μB": {"V": [1.68, -1.68]}, "with_spin_orbit": {"sizes_of_spin_moments_μB": {"V": 1.67}}, "without_it_on_the_same_k_points": {"sizes_of_spin_moments_μB": {"V": 1.68}}, "list_of_orders": [{"order": "the ground state's order (spins opposed in all of the V–V pairs at 3.98 Å and all at 19.86 Å)", "energy_meV_per_magnetic_atom": -19.5}, {"order": "spins opposed in all of the V–V pairs at 3.98 Å and none at 19.86 Å", "energy_meV_per_magnetic_atom": -14.5}, {"order": "spins opposed in none of the V–V pairs at 3.98 Å and all at 19.86 Å", "energy_meV_per_magnetic_atom": -0.2}, {"order": "parallel spins", "energy_meV_per_magnetic_atom": 0}]}, "structure": {"cell": {"a": 3.98, "c": 19.863}, "sites": [["V", "1a", 0, 0, 0], ["Pd", "1c", 0.5, 0.5, 0], ["Pd", "2e", 0, 0.5, 0.5], ["Pd", "2h", 0.5, 0.5, 0.1958], ["Pd", "2h", 0.5, 0.5, 0.3984], ["Pd", "4i", 0, 0.5, 0.0943], ["Pd", "4i", 0, 0.5, 0.2972], ["Sn", "2g", 0, 0, 0.1968], ["Sn", "2g", 0, 0, 0.399]], "relaxed_in": "r²SCAN", "starting_structure": "a calculated one from the Alexandria database"}, "ground_state": {"method": "r²SCAN", "program": "dft", "energy_above_hull_meV_per_atom": 1}, "notes_on_the_results": {"notes": ["By their coarse meshes of k-points, the list's energies can be several meV off.", "Spins are opposed in all of the V–V pairs at 3.98 Å and in none at 5.63 Å. The spins form alternating (111) layers, 2.8 Å apart.", "This is the lowest state found from seven collinear starts. The list's distances and energies, per V, are from rougher runs with fewer k-points, on the structure relaxed from parallel spins. With the full k-points, and relaxed only where that promised a gain, this state lies 19.5 meV per V below parallel spins. Relaxing this order promised next to no gain, so its structure is the one to which the parallel start relaxed. The list leaves out further states, from +61 up."]}}